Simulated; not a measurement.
{"formula": "La4NSe2S", "space_group": "P2/m", "property": "plasma frequency and Fermi velocity", "method": {"name": "r²SCAN+rVV10", "program": "The DFT code and BoltzTraP2 26.3.1", "known_error": "In our tests on 28 metals, its plasma frequencies missed the measured ones by 13% in the median and were mostly too high, most of all in the magnets Fe and FeSn, at 1.7 and 2.6 times the measured."}, "notes": ["BoltzTraP2 interpolated the bands from 793 irreducible k-points. The sums over the Fermi surface are at 300 K, without spin–orbit coupling. The plasma frequency is Drude's, unscreened. All electrons are taken to have one mean free path λ, which isn't calculated. Correlations that make electrons heavier are left out."], "values": {"plasma_frequency_eV": 2.85, "rms_fermi_velocity_1e5_m_per_s": 4.17, "resistivity_times_mean_free_path_1e-16_ohm_m2": 27.5, "lowest_plasma_frequency_eV": 2.39, "highest_plasma_frequency_eV": 3.16, "resistivity_times_mean_free_path_along_best_axis_1e-16_ohm_m2": 23.3, "resistivity_times_mean_free_path_along_worst_axis_1e-16_ohm_m2": 35.9}, "structure": {"cell": {"a": 7.115, "b": 4.06, "c": 7.27, "beta": 108.62}, "sites": [["La", "2m", 0.2369, 0, 0.7802], ["La", "2n", 0.2168, 0.5, 0.209], ["N", "1a", 0, 0, 0], ["Se", "1f", 0, 0.5, 0.5], ["Se", "1g", 0.5, 0, 0.5], ["S", "1e", 0.5, 0.5, 0]], "relaxed_in": "r²SCAN+rVV10", "starting_structure": "a calculated one from the Alexandria database"}, "ground_state": {"method": "r²SCAN+rVV10", "program": "dft", "energy_above_hull_meV_per_atom": 37, "magnetic_order": "none"}, "notes_on_the_results": {"notes": ["The plasma frequency is 3.16 eV at 8° from the normal to the bc plane, 2.94 along b and 2.39 at 8° from c, with a root mean square of 2.85.", "The resistivity times λ is 23.3 × 10⁻¹⁶ Ω m² normal to the bc plane, 26.0 along b and 35.9 along c, with a harmonic mean of 27.5."]}, "run_times": {"this_property": ["r²SCAN+rVV10 single point with band energies, 5 runs (8 atoms, 240 k-points): from 13 s (bands at 288 k-points) to 46 s (bands at 793 k-points) on 16 vCPUs (AMD EPYC), summing to 2.3 min.", "BoltzTraP2, band interpolation and Boltzmann transport, 3 runs (8 atoms, 4 bands): from 3 s (113 irreducible k-points) to 4 s (793 irreducible k-points) on 4 vCPUs (AMD EPYC), summing to 10 s.", "Together these used 38 vCPU-minutes."]}}